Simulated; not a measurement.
{"formula": "Rb2PtCl6", "space_group": "Fm-3m", "property": "doping limits", "method": {"name": "r²SCAN+rVV10 supercells of the charged native defects, at one k-point, corrected for their size, and set against HSE06's band edges", "program": "VASP 6.6.1, with our DFT code for the band edges and the permittivity, and pydefect 0.10.1 for the correction", "known_error": "Where two crystals' limits differed by 0.75 eV or more, the one with the lower value had reached the higher measured carrier density in 26 of 26 p-type pairs, mostly against three oxides, and 36 of 47 n-type ones, and in wide gaps the limits can be too hopeful by 0.7 eV or more."}, "notes": ["A limit is the Fermi level at which the first of these native defects costs nothing, and says nothing of whether a dopant dissolves or is shallow. The growth may be as rich in Cl as the element is at 0 K, and isn't limited by the hot gas.", "The remaining notes are on the crystal's structure and ground state.", "In our tests on compounds of Rh, Ir, Pd, Pt or Au with oxygen or a halogen, the gap in r²SCAN+rVV10 was typically 30 to 50% narrower than HSE06's, which may itself be too wide.", "With spin–orbit coupling a gap in r²SCAN+rVV10 is usually too narrow, so it needn't be nearer the real one than the gap without."], "caution": "Some of these results are doubtful; see the notes after them.", "values": {"host_band_gap_eV": 3.15, "p_type_limit_above_valence_band_eV": -0.17, "n_type_limit_below_conduction_band_eV": -0.64, "growth_for_these_limits": "the best for each doping", "are_only_lower_bounds": true}, "structure": {"cell": {"a": 9.824}, "sites": [["Rb", "8c", 0.25, 0.25, 0.25], ["Pt", "4a", 0, 0, 0], ["Cl", "24e", 0.2374, 0, 0]], "relaxed_in": "r²SCAN+rVV10", "starting_structure": "a measured one from the Crystallography Open Database"}, "ground_state": {"method": "r²SCAN+rVV10", "program": "our DFT code", "energy_above_hull_meV_per_atom": 0, "magnetic_order": "none"}, "notes_on_the_results": {"notes": ["The limits are from vacancies of Rb, Pt and Cl; the vacancy of a whole PtCl₆ ion; interstitial Rb, Pt and Cl; the antisites Cl on Rb, Cl on Pt, Rb on Cl, Pt on Cl, Pt on Rb and Rb on Pt. Net charges are in brackets, with any spin. With its electrons paired, each is taken at its usual charges, or, if it has none, at growing charges of both signs, up to one that is too great for it, and beyond 4 only as far as its ions' full charges lead. Unpaired electrons are tried where one of those states has a level for them. A listed state needn't be the defect's stable one anywhere in the gap, and at a high charge may include carriers that the host traps beside it. No molecular ion was calculated as an interstitial. The supercell has 54 atoms, and its images lie 12.0 Å apart. There, at one mean-value k-point, away from Γ, VASP relaxed 77 defect structures with PBEsol, and then, with r²SCAN+rVV10, each defect's best at each charge that it held. A relaxation stops, often at its first step in the second functional, once it is predicted to gain under 4 meV more in the first or 8 meV in the second, and that gain is counted. One that runs out of steps may have up to 50 meV left. The size correction (after Kumagai and Oba) uses a static permittivity of 5.4.", "Aligned by the mean electrostatic potential, HSE06's valence-band top lies 0.74 eV below r²SCAN+rVV10's, and its conduction-band bottom 0.41 eV above r²SCAN+rVV10's, whose gap is 2.01 eV with the supercell's settings. These values leave out spin–orbit coupling, which narrows the ground state's gap by 0.14 eV. In compounds of Pt, HSE06's gap may err either way, and the limits with it, which we haven't checked. The chemical potentials are bounded by the crystal's competing phases, calculated in our DFT code with r²SCAN+rVV10 at 0 K. Any lower form of its own formula is ignored.", "p-type limit: −0.17 eV, counted from the valence-band top into the gap, and so inside the band. Only with the Fermi level there would the PtCl₆ vacancy (2+), interstitial Cl (+) and interstitial Pt (4+) cost nothing. In a gap this wide, the error in that edge leaves it open whether p-type doping is hindered. This is in the growth that favours p-type doping most, with chemical potentials, counted from the elements at 0 K, of −4.59 eV for Rb, −2.10 eV for Pt and −0.45 eV for Cl.", "In that growth, with the Fermi level at the valence-band top, the formation energies, in the order in which the donors would pin it, are 0.34 eV for the PtCl₆ vacancy (2+), 0.17 eV for interstitial Cl (+), 0.68 eV for interstitial Pt (4+), 0.90 eV for interstitial Pt (3+, spin 1/2), 0.48 eV for the Cl vacancy (+), 0.99 eV for interstitial Pt (2+), 1.27 eV for Rb on Cl (2+), 3.10 eV for Pt on Cl (3+), 1.52 eV for interstitial Rb (+), 1.54 eV for Pt on Rb (+), 1.61 eV for Rb on Cl (+, spin 1/2), 3.39 eV for Pt on Cl (2+, spin 1/2), 2.44 eV for interstitial Pt (+, spin 1/2), 3.24 eV for Cl on Pt (+) and 4.75 eV for Pt on Cl (+). Around the PtCl₆ vacancy (2+), its 8 nearest Rb (at first 4.25 Å away) move about 0.25 Å outwards, counted from where the ion's middle was.", "n-type limit: −0.64 eV, counted from the conduction-band bottom into the gap, and so inside the band. Only with the Fermi level there would the Cl vacancy (−) and the Rb vacancy (−) cost nothing. In a gap this wide, the error in that edge leaves it open whether n-type doping is hindered. This is in the growth that favours n-type doping most, with chemical potentials, counted from the elements at 0 K, of −3.39 eV for Rb, −0.19 eV for Pt and −1.17 eV for Cl, in equilibrium with solid RbCl from the Materials Project.", "In that growth, with the Fermi level at the conduction-band bottom, the formation energies, in the order in which the acceptors would pin it, are 0.64 eV for the Cl vacancy (−), 0.64 eV for the Rb vacancy (−), 1.00 eV for interstitial Cl (−), 3.28 eV for Rb on Pt (3−), 2.45 eV for Pt on Cl (2−, spin 3/2), 4.96 eV for Cl on Rb (4−), 5.04 eV for the Pt vacancy (4−), 4.64 eV for the Pt vacancy (3−, spin 1/2), 3.09 eV for Cl on Rb (2−), 7.83 eV for Cl on Pt (5−), 4.86 eV for Cl on Pt (3−), 6.65 eV for Cl on Pt (4−, spin 1/2), 3.80 eV for Rb on Pt (2−, spin 1/2), 4.78 eV for Cl on Pt (2−, spin 1/2), 2.64 eV for Pt on Cl (−, spin 1), 2.65 eV for Cl on Rb (−, spin 1/2) and 5.15 eV for Cl on Pt (−). Where a defect costs more at a greater charge, by these energies it never takes that charge with the Fermi level in the gap. Around the Cl vacancy (−), its nearest Pt (at first 2.33 Å away) moves about 0.25 Å inwards.", "Cl on Rb (2+), Cl on Rb (+), Cl on Pt (3+), Cl on Pt (2+), Rb on Cl (4+), Rb on Cl (3+), Pt on Cl (5+), Pt on Cl (4+), Pt on Rb (3+) and Pt on Rb (2+) are left out, since each doesn't hold that charge here, and takes electrons from the valence band or from distant atoms. Cl on Rb (3−), Rb on Cl (2−), Rb on Cl (−) and Pt on Cl (3−) are left out, since each doesn't hold that charge here, and gives electrons to the conduction band or to distant atoms. Whether a defect holds a charge was tested only in PBEsol or r²SCAN, so a state that is left out might be held with the Fermi level between r²SCAN's band edge and HSE06's. Both limits lie beyond r²SCAN's own band edges, so such a state could pin the Fermi level sooner.", "A self-trapped hole in the perfect crystal, which isn't counted here, costs nothing with the Fermi level perhaps 0.18 eV above the valence-band top, so by this method it pins the Fermi level there first.", "A self-trapped electron in the perfect crystal, which isn't counted here, costs nothing with the Fermi level 0.26 eV below the conduction-band bottom, so by this method it pins the Fermi level there first."]}, "run_times": {"this_property": ["Our DFT code, r²SCAN single point, 2 runs (9 atoms): 5 s (4×4×4 k-mesh) and 9 s (6×6×6 k-mesh) on 4 vCPUs (AMD EPYC).", "Our DFT code, r²SCAN single point with band energies, 2 runs (9 atoms, 4×4×4 k-mesh): 6 s (bands at 3 k-points) and 9 s (bands at 20 k-points) on 4 vCPUs (AMD EPYC).", "Our DFT code, HSE06 single point (9 atoms, 4×4×4 k-mesh): 18 s on 16 vCPUs (AMD EPYC).", "Our DFT code, r²SCAN single point with band energies (9 atoms, 5×5×5 k-mesh, bands at 4 k-points): 9 s on 4 vCPUs (AMD EPYC).", "Our DFT code, r²SCAN DFPT Γ-point phonons, permittivity and Born charges with their ground state (9 atoms, 4×4×4 k-mesh, further k-points of its own for the field's response): 18 s on 16 vCPUs (AMD EPYC).", "pydefect, finite-size charge corrections, 111 runs: 2 to 4 s each on 4 vCPUs, summing to 4.1 min.", "Its runs, timed or not, include those on the perfect crystal, and any on an element, but not those behind its hull of competing phases."]}}